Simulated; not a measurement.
{"formula": "ZnS", "space_group": "P3m1", "property": "effective masses", "method": {"name": "r²SCAN without spin–orbit coupling or phonons, as the bare bands' conductivity masses, averaged over each edge's carriers at 300 K", "program": "The DFT code and BoltzTraP2 26.3.1", "known_error": "In our tests against HSE06 with spin–orbit coupling, r²SCAN's mean masses were 8% off for the electrons of 12 semiconductors and 13% off for the holes of nine, which were mostly too light."}, "notes": ["A carrier's mass is the harmonic mean over directions.", "The distance to the next band is the least at one k-point, among the states within 0.1 eV of the edge.", "Spin–orbit coupling splits a degenerate valence top, and can make the holes' density-of-states mass lighter.", "The remaining notes are on the crystal's structure and ground state.", "The gap in r²SCAN is typically 20 to 30% too narrow, by our tests."], "structure": {"cell": {"a": 3.811, "c": 49.799}, "sites": [["Zn", "1a", 0, 0, 0], ["Zn", "1a", 0, 0, 0.1251], ["Zn", "1a", 0, 0, 0.2503], ["Zn", "1a", 0, 0, 0.4377], ["Zn", "1a", 0, 0, 0.6252], ["Zn", "1a", 0, 0, 0.8126], ["Zn", "1b", "1/3", "2/3", 0.0626], ["Zn", "1b", "1/3", "2/3", 0.3127], ["Zn", "1b", "1/3", "2/3", 0.5002], ["Zn", "1b", "1/3", "2/3", 0.6876], ["Zn", "1b", "1/3", "2/3", 0.8751], ["Zn", "1c", "2/3", "1/3", 0.1877], ["Zn", "1c", "2/3", "1/3", 0.3752], ["Zn", "1c", "2/3", "1/3", 0.5627], ["Zn", "1c", "2/3", "1/3", 0.7501], ["Zn", "1c", "2/3", "1/3", 0.9375], ["S", "1a", 0, 0, 0.0469], ["S", "1a", 0, 0, 0.172], ["S", "1a", 0, 0, 0.2971], ["S", "1a", 0, 0, 0.4846], ["S", "1a", 0, 0, 0.672], ["S", "1a", 0, 0, 0.8594], ["S", "1b", "1/3", "2/3", 0.1095], ["S", "1b", "1/3", "2/3", 0.3596], ["S", "1b", "1/3", "2/3", 0.547], ["S", "1b", "1/3", "2/3", 0.7345], ["S", "1b", "1/3", "2/3", 0.9219], ["S", "1c", "2/3", "1/3", 0.2346], ["S", "1c", "2/3", "1/3", 0.4221], ["S", "1c", "2/3", "1/3", 0.6095], ["S", "1c", "2/3", "1/3", 0.797], ["S", "1c", "2/3", "1/3", 0.9844]], "relaxed_in": "r²SCAN", "starting_structure": "a calculated one from the Materials Project"}, "values": {"electron_mass_mₑ": 0.22, "electron_masses_by_direction_mₑ": {"in the ab plane": 0.21, "along c": 0.24}, "electron_density_of_states_mass_mₑ": 0.2, "effective_density_of_conduction_states_at_300_K_per_cm3": 2.3e+18, "conduction_bottom_at": "Γ", "distance_to_the_next_conduction_band_eV": 0.02, "hole_mass_mₑ": 1.2, "hole_masses_by_direction_mₑ": {"in the ab plane": 1.0, "along c": 1.9}, "hole_density_of_states_mass_mₑ": 2.0, "effective_density_of_valence_states_at_300_K_per_cm3": 7.2e+19, "valence_top_at": "Γ", "distance_to_the_next_valence_band_eV": 0.0}, "measured": ["Measured on ZnS (phase not stated): electron mass 0.27 m_e.", "Measured on ZnS (wurtzite, P63mc): electron mass 0.28 m_e (in the basal plane).", "Measured on ZnS (wurtzite, P63mc): electron mass 0.28 m_e (along c).", "Measured on ZnS (hexagonal (C6v)): electron mass 0.28 m_e (single crystal).", "Measured on ZnS (phase not stated): electron mass 0.28 m_e (300 K).", "Measured on ZnS (phase not stated): hole mass 0.58 m_e (300 K, zincblende and wurtzite not distinguished).", "Measured on ZnS (hexagonal): hole mass 0.49 m_e (in the basal plane, heavy hole).", "Measured on ZnS (wurtzite, P63mc): hole mass 1.4 m_e (along c, top valence band (Γ9), approximate).", "Measured on ZnS (phase not stated): hole mass 0.59 m_e.", "Measured on ZnS (wurtzite, P63mc): hole mass 0.49 m_e (in the basal plane, 298 K).", "Measured on ZnS (wurtzite, P63mc): hole mass 1.4 m_e (along c).", "Measured on ZnS (P63mc): hole mass 0.49 m_e (in the basal plane, top).", "Measured on ZnS (phase not stated): hole mass 1.4 m_e (along c)."], "ground_state": {"method": "r²SCAN", "program": "dft", "energy_above_hull_meV_per_atom": 0, "magnetic_order": "none"}, "notes_on_the_results": {"notes": ["Two bands meet at the valence top."]}, "run_times": {"this_property": ["r²SCAN single point with band energies, 6 runs (32 atoms, 36 k-points): from 20 s (bands at 16 k-points) to 2.6 min (bands at 320 k-points) on 16 vCPUs (AMD EPYC), summing to 7.9 min.", "BoltzTraP2, band interpolation and Boltzmann transport (32 atoms, 24 bands, 189 irreducible k-points): 18 s on 4 vCPUs (Intel Xeon).", "Together these used 2.1 vCPU-hours."]}}